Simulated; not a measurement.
{"material": "amorphous Si₂Tb₂O₇ on monolayer WSe₂", "family": "amorphous insulators on monolayer channels", "design": {"channel": "WSe2", "host": "Si", "guest": "Tb", "share": 0.5, "nitrogen": 0}, "what": "one cell of amorphous Si₂Tb₂O₇", "formula": "Tb20O70Si20", "method": "Quenched from the melt with the learned potential PET-MAD, which also gave the vibrations, and relaxed with its cell in r²SCAN (our DFT code). The gap with vibrations is from one snapshot, so its difference from the gap at rest is noisy. A gap is at Γ. It passes over one filled level for every 20 anions, and up to as many empty ones that are spread over fewer than ten atoms. The optical permittivity is from r²SCAN in VASP.", "check_against_measurements": {"summary": "This method failed its check, against 20 barriers for holes by photoemission on MoS₂ and WS₂ of one or more layers. A change of insulator was 1.31 eV off (root mean square), where 0.5 was allowed and predicting no change gives 1.28. The values were 1.0 eV off, and the worst, one each of TiO₂ and ZnO, 2.5 eV. Three changes of channel on silica were 0.95 eV off, against 0.57. Six conduction edges by internal photoemission were from 0.4 eV too low to 1.4 eV too high. These figures are from before hydrogen was tethered to the anions in the melt. The channel's gap, which the barrier for electrons subtracts, is unchecked, as are the density, the permittivity and the bonds.", "properties": {}}, "known_limit": "Where our DFT code holds a lanthanide's 4f shell in the core, it uses pslibrary's PAW files with an added f projector. That projector was set by agreement with VASP, so a repeat in VASP isn't wholly independent.", "caveats": ["The learned potential treated Tb as Y. DFT has Tb with its 4f shell in the core, so the edges leave out any 4f levels.", "By our own rule, a cell is partly crystallised if its cations' strongest Bragg peak is over half a perfect crystal's. Glassy ones have 0.15 to 0.4 of it, and some lie between.", "The hybrid's gaps of these glasses can miss those of real films by about 2 eV either way. Silica's is 9.9 eV against a measured 8.9 (Afanas'ev and Stesmans, 2000)."], "quench_ps": 13.8, "partly_crystallised": false, "density_g_cm3": 5.188, "optical_permittivity_zz": 2.973, "gap_ev": {"r2scan": 4.785, "hse06": 5.852, "dielectric_dependent_pbe0": 7.427, "dielectric_dependent_pbe0_with_vibrations": 7.198}, "cations": {"Si": {"anions_around": 4.0, "median_bond_angstrom": 1.623}, "Tb": {"anions_around": 6.5, "median_bond_angstrom": 2.32}}, "largest_force_left_ev_angstrom": 0.031, "structure_from_learned_potential": {"lattice_angstrom": [[11.653, 0.0, 0.0], [0.0, 11.653, 0.0], [0.0, 0.0, 11.653]], "sites_fractional": [["Si", 0.3918, 0.0948, 0.8553], ["O", 0.4357, 0.0661, 0.1504], ["O", 0.9101, 0.4052, 0.8636], ["Tb", 0.7339, 0.6807, 0.6277], ["O", 0.6961, 0.0714, 0.1047], ["Tb", 0.5247, 0.8274, 0.3966], ["O", 0.0692, 0.7909, 0.434], ["O", 0.3763, 0.0312, 0.7322], ["Tb", 0.4869, 0.567, 0.0298], ["O", 0.1209, 0.9559, 0.1417], ["O", 0.9321, 0.0828, 0.1059], ["O", 0.5546, 0.3835, 0.0349], ["O", 0.7678, 0.9424, 0.6626], ["Tb", 0.7791, 0.362, 0.6395], ["O", 0.9023, 0.2143, 0.7373], ["Si", 0.7212, 0.9445, 0.5313], ["O", 0.1, 0.7919, 0.6702], ["Tb", 0.503, 0.3201, 0.701], ["O", 0.0705, 0.2367, 0.9003], ["O", 0.8717, 0.6594, 0.9046], ["Tb", 0.9858, 0.5609, 0.7832], ["O", 0.2777, 0.107, 0.9342], ["O", 0.8968, 0.746, 0.559], ["Tb", 0.9325, 0.7716, 0.0534], ["O", 0.1447, 0.404, 0.4931], ["Si", 0.557, 0.5341, 0.4936], ["O", 0.4524, 0.8166, 0.7572], ["Si", 0.9984, 0.9996, 0.1936], ["O", 0.7221, 0.77, 0.0278], ["Tb", 0.5743, 0.1478, 0.478], ["O", 0.6146, 0.475, 0.6046], ["O", 0.1654, 0.5402, 0.8393], ["Tb", 0.2449, 0.3057, 0.8862], ["Si", 0.2808, 0.432, 0.1637], ["Tb", 0.1514, 0.9702, 0.9486], ["O", 0.9805, 0.0519, 0.5727], ["Si", 0.6549, 0.3512, 0.3436], ["Si", 0.9806, 0.2947, 0.8163], ["O", 0.6016, 0.6107, 0.1594], ["O", 0.229, 0.6016, 0.432], ["O", 0.0258, 0.042, 0.3244], ["O", 0.7503, 0.0603, 0.4627], ["Si", 0.1121, 0.0642, 0.6108], ["O", 0.9194, 0.8852, 0.2104], ["O", 0.8104, 0.0899, 0.9118], ["Tb", 0.7198, 0.3967, 0.9464], ["Si", 0.3978, 0.7761, 0.8786], ["O", 0.3606, 0.772, 0.5076], ["O", 0.1486, 0.2031, 0.5732], ["O", 0.5915, 0.1499, 0.6631], ["Si", 0.733, 0.69, 0.9057], ["Si", 0.8099, 0.1203, 0.0454], ["O", 0.5123, 0.017, 0.3568], ["Si", 0.399, 0.0235, 0.2778], ["O", 0.5797, 0.9359, 0.5508], ["O", 0.0405, 0.6484, 0.1398], ["Si", 0.0691, 0.3204, 0.5825], ["O", 0.7423, 0.3858, 0.2423], ["O", 0.2971, 0.1015, 0.3346], ["O", 0.1183, 0.0308, 0.7461], ["O", 0.2841, 0.6321, 0.6612], ["Tb", 0.9027, 0.1574, 0.4264], ["Tb", 0.911, 0.0176, 0.773], ["O", 0.1457, 0.444, 0.1936], ["O", 0.6974, 0.7616, 0.794], ["O", 0.5652, 0.2545, 0.3], ["O", 0.3409, 0.3524, 0.2638], ["O", 0.8164, 0.2659, 0.0687], ["Tb", 0.4683, 0.2606, 0.1369], ["Si", 0.0344, 0.5265, 0.2003], ["O", 0.0543, 0.5969, 0.566], ["O", 0.9293, 0.4495, 0.1484], ["O", 0.3469, 0.4324, 0.7662], ["O", 0.2034, 0.9882, 0.5381], ["O", 0.6001, 0.6662, 0.4874], ["Tb", 0.8875, 0.7722, 0.3563], ["O", 0.4155, 0.2314, 0.839], ["Si", 0.0349, 0.7419, 0.5625], ["Si", 0.3263, 0.6393, 0.5268], ["O", 0.8391, 0.536, 0.6695], ["Si", 0.1089, 0.5372, 0.4524], ["O", 0.4761, 0.7831, 0.9915], ["Si", 0.2894, 0.5574, 0.782], ["O", 0.0209, 0.5464, 0.3444], ["O", 0.433, 0.2687, 0.5268], ["O", 0.354, 0.8907, 0.2859], ["O", 0.5043, 0.031, 0.9114], ["Tb", 0.2923, 0.2699, 0.4223], ["O", 0.2719, 0.8413, 0.8793], ["O", 0.4187, 0.5382, 0.5082], ["Tb", 0.1824, 0.929, 0.3578], ["O", 0.6689, 0.3431, 0.7864], ["O", 0.3429, 0.5503, 0.1418], ["O", 0.3027, 0.3462, 0.0535], ["O", 0.6148, 0.8259, 0.2205], ["Tb", 0.5642, 0.9452, 0.0729], ["O", 0.717, 0.2942, 0.4573], ["O", 0.9257, 0.2555, 0.2747], ["Si", 0.6828, 0.7176, 0.1634], ["O", 0.588, 0.4677, 0.3772], ["O", 0.9827, 0.9001, 0.9201], ["Si", 0.8599, 0.3346, 0.1882], ["O", 0.8083, 0.6891, 0.2137], ["O", 0.9441, 0.3123, 0.5302], ["O", 0.7368, 0.8377, 0.4444], ["Tb", 0.5764, 0.9762, 0.738], ["O", 0.3735, 0.6336, 0.8682], ["O", 0.068, 0.3664, 0.7144], ["Tb", 0.2796, 0.8719, 0.678], ["O", 0.6593, 0.5748, 0.9219]]}, "structure_after_r2scan": {"lattice_angstrom": [[11.937, 0.282, 0.045], [0.282, 11.484, -0.069], [0.045, -0.069, 11.356]], "sites_fractional": [["Si", 0.3974, 0.095, 0.8501], ["O", 0.4325, 0.0656, 0.1512], ["O", 0.9027, 0.4172, 0.865], ["Tb", 0.7447, 0.7053, 0.6329], ["O", 0.6575, 0.1231, 0.0872], ["Tb", 0.5106, 0.8146, 0.3807], ["O", 0.0487, 0.7919, 0.4496], ["O", 0.3887, 0.0417, 0.7177], ["Tb", 0.4801, 0.5876, 0.0556], ["O", 0.0904, 0.9464, 0.1239], ["O", 0.8793, 0.0593, 0.1249], ["O", 0.5639, 0.4089, 0.0557], ["O", 0.7714, 0.9421, 0.6506], ["Tb", 0.7728, 0.36, 0.6445], ["O", 0.9045, 0.2131, 0.7547], ["Si", 0.7393, 0.9287, 0.5117], ["O", 0.1383, 0.7963, 0.6644], ["Tb", 0.5022, 0.3146, 0.7018], ["O", 0.0711, 0.2498, 0.9152], ["O", 0.8543, 0.6668, 0.9071], ["Tb", 0.9755, 0.5716, 0.7711], ["O", 0.2799, 0.1067, 0.9232], ["O", 0.9267, 0.7517, 0.6637], ["Tb", 0.9412, 0.7763, 0.0374], ["O", 0.1425, 0.4002, 0.497], ["Si", 0.5645, 0.5353, 0.4908], ["O", 0.4602, 0.8097, 0.7495], ["Si", 0.975, 0.9847, 0.1946], ["O", 0.7118, 0.7916, 0.0404], ["Tb", 0.5797, 0.139, 0.4657], ["O", 0.5994, 0.4541, 0.6002], ["O", 0.1583, 0.5635, 0.8298], ["Tb", 0.2468, 0.3056, 0.8934], ["Si", 0.2914, 0.4297, 0.1749], ["Tb", 0.1511, 0.9749, 0.9361], ["O", 0.9801, 0.053, 0.5716], ["Si", 0.671, 0.3486, 0.3387], ["Si", 0.9789, 0.3014, 0.8272], ["O", 0.5649, 0.6745, 0.1997], ["O", 0.2251, 0.5967, 0.4298], ["O", 0.0135, 0.0262, 0.3234], ["O", 0.7571, 0.0401, 0.4322], ["Si", 0.1085, 0.0644, 0.6082], ["O", 0.9143, 0.8614, 0.2124], ["O", 0.7912, 0.064, 0.9112], ["Tb", 0.72, 0.4159, 0.9541], ["Si", 0.4021, 0.7759, 0.8734], ["O", 0.3514, 0.7717, 0.4926], ["O", 0.1434, 0.2017, 0.5762], ["O", 0.6035, 0.1472, 0.6555], ["Si", 0.7204, 0.709, 0.9165], ["Si", 0.786, 0.1234, 0.039], ["O", 0.4703, 0.0169, 0.3746], ["Si", 0.3773, 0.0185, 0.2711], ["O", 0.6022, 0.9152, 0.5271], ["O", 0.0317, 0.6463, 0.1527], ["Si", 0.0634, 0.3215, 0.5851], ["O", 0.759, 0.374, 0.2342], ["O", 0.2646, 0.0914, 0.3157], ["O", 0.1182, 0.0342, 0.7457], ["O", 0.3003, 0.6241, 0.654], ["Tb", 0.8979, 0.1566, 0.4223], ["Tb", 0.9078, 0.009, 0.7657], ["O", 0.1549, 0.4376, 0.192], ["O", 0.6872, 0.7885, 0.8057], ["O", 0.5787, 0.2583, 0.2979], ["O", 0.3468, 0.3408, 0.2715], ["O", 0.8294, 0.2621, 0.0519], ["Tb", 0.4919, 0.2575, 0.1266], ["Si", 0.0404, 0.5153, 0.1985], ["O", 0.0518, 0.5996, 0.571], ["O", 0.9419, 0.441, 0.141], ["O", 0.3358, 0.428, 0.7701], ["O", 0.2004, 0.9906, 0.5284], ["O", 0.6046, 0.668, 0.5005], ["Tb", 0.9095, 0.7226, 0.3353], ["O", 0.4264, 0.2317, 0.8559], ["Si", 0.0415, 0.7506, 0.5871], ["Si", 0.3282, 0.6358, 0.5151], ["O", 0.8261, 0.5373, 0.6581], ["Si", 0.1109, 0.5353, 0.4577], ["O", 0.4739, 0.7886, 0.9917], ["Si", 0.2856, 0.5612, 0.7826], ["O", 0.0221, 0.5389, 0.3476], ["O", 0.4314, 0.2548, 0.5253], ["O", 0.3453, 0.8819, 0.2666], ["O", 0.5054, 0.0216, 0.9033], ["Tb", 0.2884, 0.2522, 0.4255], ["O", 0.2814, 0.8501, 0.8711], ["O", 0.4285, 0.5456, 0.4755], ["Tb", 0.1725, 0.9165, 0.3531], ["O", 0.6636, 0.3482, 0.7977], ["O", 0.3405, 0.5549, 0.1689], ["O", 0.322, 0.3558, 0.0537], ["O", 0.6412, 0.867, 0.2411], ["Tb", 0.567, 0.952, 0.0689], ["O", 0.7304, 0.2835, 0.4523], ["O", 0.947, 0.2457, 0.2635], ["Si", 0.6788, 0.7412, 0.1802], ["O", 0.6171, 0.4757, 0.3719], ["O", 0.989, 0.8957, 0.9035], ["Si", 0.8768, 0.3242, 0.1767], ["O", 0.7897, 0.6663, 0.2101], ["O", 0.9424, 0.3138, 0.532], ["O", 0.7928, 0.8041, 0.4644], ["Tb", 0.5876, 0.9677, 0.7288], ["O", 0.3707, 0.6336, 0.8726], ["O", 0.0604, 0.3703, 0.7198], ["Tb", 0.2968, 0.8793, 0.6654], ["O", 0.6483, 0.5975, 0.9387]]}, "run_times": ["r²SCAN and HSE06 on the channel in our DFT code, 2 runs (3 to 12 atoms): 24 to 45 s each on 16 vCPUs (AMD EPYC, Intel Xeon).", "melt, quench and vibrations of the glass with PET-MAD, 6 runs (110 atoms): 1,655 to 3,302 s each on 4 vCPUs (AMD EPYC).", "r²SCAN relaxation of the glass in our DFT code, 6 runs (110 atoms): 213 to 869 s each on 16 vCPUs (AMD EPYC, Intel Xeon).", "levels of the glass in our DFT code, once with HSE06 and twice with dielectric-dependent PBE0, 6 runs (110 atoms): 219 to 631 s each on 16 vCPUs (AMD EPYC, Intel Xeon).", "melt and quench of the film with PET-MAD, 16 runs (133 atoms): 853 to 1,870 s each on 4 vCPUs (AMD EPYC, Intel Xeon).", "relaxation of the sheet on the film with PET-MAD and D3, 16 runs (169 atoms): 360 to 782 s each on 4 vCPUs (AMD EPYC).", "r²SCAN+rVV10 relaxation of the stack in our DFT code, 16 runs (169 atoms): 88 to 264 s each on 16 vCPUs (AMD EPYC, Intel Xeon)."]}